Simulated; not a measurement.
{"formula": "BaIrAgGe", "space_group": "P4/nmm", "property": "Bader charges", "method": {"name": "r²SCAN, with Bader's analysis of the density", "program": "our DFT code", "known_error": "In our tests on over 100 crystals, our DFT code's and VASP's mean charges of an element differed by 0.01 e in the median, and by about 0.3 e at most, in perchlorates, where our DFT code's match a calculation with all the electrons."}, "notes": ["A Bader charge is not an oxidation state: in a salt it's usually smaller, and in an alloy it also counts how the atoms share the space.", "Our own script averages the atoms' charges, and gives any maximum of the density on a bond between two like atoms of a non-metal or metalloid to those atoms.", "Electrons between the atoms, as in an electride, count as an atom's unless the density has a maximum there.", "The values leave out spin–orbit coupling."], "values": {"mean_charges_e": {"Ba": 1.26, "Ir": -0.77, "Ag": -0.42, "Ge": -0.08}, "mean_basin_volumes_Å3": {"Ba": 28.1, "Ir": 21.0, "Ag": 29.1, "Ge": 21.4}}, "structure": {"origin_choice": 2, "cell": {"a": 4.131, "c": 11.667}, "sites": [["Ba", "2c", 0.25, 0.25, 0.2563], ["Ir", "2a", 0.75, 0.25, 0], ["Ag", "2b", 0.75, 0.25, 0.5], ["Ge", "2c", 0.25, 0.25, 0.887]], "relaxed_in": "r²SCAN", "starting_structure": "a calculated one from the Alexandria database"}, "ground_state": {"method": "r²SCAN", "program": "our DFT code", "energy_above_hull_meV_per_atom": 63, "magnetic_order": "none"}, "run_times": {"this_property": ["Our DFT code, r²SCAN single point with Bader charges (8 atoms, 432 k-points): 51 s on 4 vCPUs (Intel Xeon)."]}}